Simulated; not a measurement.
{"formula": "LaZnAsO", "space_group": "P4/nmm", "property": "orbital make-up of the electronic states", "method": {"name": "r²SCAN, with Löwdin's projections of the states", "program": "our DFT code", "known_error": "In our tests on 61 crystals, our DFT code and VASP agreed within 0.05 eV on a centre and 1 point on a share nine times in ten, but another choice of orbitals often changes a share by 10 to 60% of itself, and typically moves a centre by 0.1 eV, or by 0.3 for an early metal's d and 0.7 for a metal's p."}, "notes": ["Our DFT code projects the states on free atoms' orbitals, made orthogonal by Löwdin's method, and our own script averages over energy, so counts and shares are approximate.", "A shell's centre is the mean energy of the middle 80% of its filled states, over all its element's atoms, and its marks are the means around their 10% and 90% points. Its count includes its share of the bonds, so a formally empty shell has one too.", "What a shell has below the lowest energy that is counted, as in the 2s bands of N, O and F, is left out, so its count can be short.", "In our tests against measurement (in arXiv:1505.05245 and arXiv:2007.11150), r²SCAN put the d states of Zn and Cd 1.6 to 3.2 eV too high.", "Energies are from the valence-band top, and states are counted down to −12 eV, or −17 for Zn 3d and As 4s. A shell may have gaps between its marks, so its centre is a mean and needn't be a level. Weight in a distant band can pull a mark far out, and the centre too.", "The shares of the highest filled and the lowest empty state are means over any states that are degenerate with them. Those within 0.3 eV can differ, since a flatter band nearby can outweigh that state.", "The d shell of La is wide enough to take in part of the neighbours' states, so its weight in the filled states can be too high.", "The f shell of La is empty in the free atom, so its count is mixed in from other states, and its weight in the filled states depends much on the projection.", "r²SCAN puts the empty f levels of La too low, so their share of the lowest empty states can be too high."], "caution": "Some of these results are doubtful; see the notes after them.", "structure": {"origin_choice": 2, "cell": {"a": 4.09, "c": 9.109}, "sites": [["La", "2c", 0.25, 0.25, 0.3662], ["Zn", "2a", 0.75, 0.25, 0], ["As", "2c", 0.25, 0.25, 0.8314], ["O", "2b", 0.75, 0.25, 0.5]], "relaxed_in": "r²SCAN", "starting_structure": "a calculated one from the Materials Project"}, "values": {"filled_shells": {"La 5d": {"electrons_per_atom": 1.3, "centre_eV": -4.0, "lower_mark_eV": -6.7, "upper_mark_eV": -2.0}, "La 4f": {"electrons_per_atom": 0.2, "centre_eV": -3.03, "lower_mark_eV": -4.3, "upper_mark_eV": -1.1}, "Zn 3d": {"electrons_per_atom": 10.0, "centre_eV": -7.37, "lower_mark_eV": -7.7, "upper_mark_eV": -7.1}, "As 4s": {"electrons_per_atom": 1.7, "centre_eV": -10.71, "lower_mark_eV": -11.7, "upper_mark_eV": -5.8}, "As 4p": {"electrons_per_atom": 4.4, "centre_eV": -2.53, "lower_mark_eV": -5.5, "upper_mark_eV": -0.8}, "O 2p": {"electrons_per_atom": 4.7, "centre_eV": -3.75, "lower_mark_eV": -4.5, "upper_mark_eV": -2.7}}, "shares_within_0.3_eV_of_the_valence_band_top_percent": {"As 4p": 83, "La 5d": 5, "Zn 3d": 4, "O 2p": 4, "La 4f": 2, "the rest": 3}, "shares_within_0.3_eV_of_the_conduction_band_bottom_percent": {"La 5d": 16, "La 4f": 10, "As 4p": 2, "Zn 3d": 1, "O 2p": 1, "the rest": 70}, "shares_of_the_highest_filled_state_percent": {"As 4p": 83, "O 2p": 5, "La 5d": 4, "Zn 3d": 4, "La 4f": 1, "the rest": 2}, "shares_of_the_lowest_empty_state_percent": {"La 5d": 18, "La 4f": 9, "Zn 3d": 1, "the rest": 72}}, "ground_state": {"method": "r²SCAN", "program": "our DFT code", "energy_above_hull_meV_per_atom": 0, "magnetic_order": "none"}, "notes_on_the_results": {"notes": ["The rest of the states lies in shells that aren't named, such as most elements' outer s, or in no orbital, as between the atoms. At the conduction-band bottom it is so large that the named shells are a poor description. Most metals' empty p shells aren't projected on, so their neighbours' counts and shares take in part of that weight.", "The remaining notes are on the crystal's structure and ground state.", "At its size, the gap in r²SCAN is typically 20 to 40% too narrow, by our tests, and can be under half the real one."]}, "run_times": {"this_property": ["Our DFT code, r²SCAN single point with density of states (8 atoms, 196 k-points, 1,176-point k-mesh for the density of states): 14 s on 16 vCPUs (AMD EPYC)."]}}